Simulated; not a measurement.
{"formula": "Sb17S27", "space_group": "P1", "property": "surface energy and work function", "of": {"face": "(-1 1 2)", "terminations": ["S (out of 3 S), with 5 S (out of 6 S) at 0.99 Å and 4 Sb at 1.38 Å beneath it as cut", "S (out of 6 S), with 2 S (out of 3 S) at 0.94 Å and S at 1.55 Å beneath it as cut"]}, "method": {"name": "r²SCAN+rVV10 on a slab", "program": "dft"}, "notes": ["The cut isn't flat, but goes round some atoms.", "The cut breaks 5.4 Sb–S (2.72 to 2.98 Å) bonds per nm², besides 2.5 Sb–S (3.09 to 3.30 Å) contacts, for the two new faces together.", "The slab's two sides differ, so its energy and stress are their means, and any pair of numbers is in the order of the terminations.", "The slab is bare and stoichiometric. A learned potential (PET-OMat) chose its cut and starting positions, from which r²SCAN+rVV10 relaxed it, with its middle held.", "The values leave out spin–orbit coupling."], "caution": "Some of these results are doubtful; see the notes after them.", "values": {"mean_surface_energy_J_per_m2": null, "work_function_eV": null}, "structure": {"cell": {"a": 8.629, "b": 8.636, "c": 15.226, "alpha": 104.27, "beta": 95.2, "gamma": 94.74}, "sites": [["Sb", "1a", 0, 0, 0], ["Sb", "1a", 0.0096, 0.6201, 0.4047], ["Sb", "1a", 0.0763, 0.2919, 0.5464], ["Sb", "1a", 0.1716, 0.9536, 0.6766], ["Sb", "1a", 0.2365, 0.2114, 0.2301], ["Sb", "1a", 0.2663, 0.6209, 0.8121], ["Sb", "1a", 0.3357, 0.3322, 0.0048], ["Sb", "1a", 0.4091, 0.6194, 0.5349], ["Sb", "1a", 0.5022, 0.2816, 0.6776], ["Sb", "1a", 0.5683, 0.5623, 0.2189], ["Sb", "1a", 0.5951, 0.9447, 0.8098], ["Sb", "1a", 0.6506, 0.2718, 0.4067], ["Sb", "1a", 0.664, 0.6637, -0.003], ["Sb", "1a", 0.7418, 0.9576, 0.5362], ["Sb", "1a", 0.8389, 0.6225, 0.682], ["Sb", "1a", 0.9236, 0.286, 0.8184], ["Sb", "1a", 0.9351, 0.8786, 0.2149], ["S", "1a", 0.0023, 0.3121, 0.9781], ["S", "1a", 0.0306, 0.9816, 0.5019], ["S", "1a", 0.1157, 0.6285, 0.6142], ["S", "1a", 0.215, 0.9501, 0.2759], ["S", "1a", 0.2216, 0.2713, 0.7347], ["S", "1a", 0.2909, 0.6218, 0.3826], ["S", "1a", 0.2834, 0.5013, 0.151], ["S", "1a", 0.2966, 0.9325, 0.8368], ["S", "1a", 0.2979, 0.0777, 0.0742], ["S", "1a", 0.3439, 0.6445, 0.9712], ["S", "1a", 0.3623, 0.3075, 0.5004], ["S", "1a", 0.4437, 0.9696, 0.6124], ["S", "1a", 0.5522, 0.6088, 0.7416], ["S", "1a", 0.5623, 0.2439, 0.2486], ["S", "1a", 0.615, 0.8167, 0.15], ["S", "1a", 0.6424, 0.977, 0.3828], ["S", "1a", 0.6255, 0.2627, 0.8389], ["S", "1a", 0.6356, 0.4043, 0.0719], ["S", "1a", 0.6708, 0.9686, 0.9702], ["S", "1a", 0.6901, 0.6429, 0.4883], ["S", "1a", 0.79, 0.2952, 0.6149], ["S", "1a", 0.8894, 0.942, 0.7405], ["S", "1a", 0.9241, 0.5871, 0.2445], ["S", "1a", 0.9327, 0.1407, 0.1519], ["S", "1a", 0.9562, 0.3105, 0.3868], ["S", "1a", 0.9585, 0.6019, 0.838], ["S", "1a", 0.9763, 0.7342, 0.062]], "relaxed_in": "r²SCAN+rVV10", "starting_structure": "a calculated one from the Materials Project", "slab": {"atoms": 132, "thickness_A": 13.6, "surface_cell": {"a": 11.69, "b": 20.84, "gamma": 100.5}}}, "ground_state": {"method": "r²SCAN+rVV10", "program": "dft", "energy_above_hull_meV_per_atom": 71, "magnetic_order": "ferromagnetic", "kind_of_order_is_decided_in_this_method": false}, "notes_on_the_results": {"notes": ["More than 3.5 Å below the face, neighbouring atoms move 0.5 Å against each other as the slab relaxes, so it may no longer be a piece of this crystal. So its figures are unreliable, and none is given as a value.", "The remaining notes are on the crystal's structure and ground state.", "The magnetic order is undecided, since a rougher run with opposed spins, which are slight within the atomic spheres, ended near or below parallel spins and wasn't followed up. DFT often gives a metal weak moments that the real one lacks, so this one's may not be real."], "on_the_method": {"known_error": "None applies, since it gives no value."}}, "run_times": {"this_property": ["The learned potential PET-OMat, first guess at the structure, which DFT may not use (44 atoms): 12 s on 4 vCPUs (Intel Xeon).", "The learned potential PET-OMat, screening and relaxations of candidate slabs, 4 runs: from 87 s (at most 96 atoms, 1 face) to 7.6 min (at most 96 atoms, 13 faces) on 16 vCPUs, summing to 16 min.", "r²SCAN+rVV10 relaxation in a fixed cell, 5 runs (spin-polarised, cell with vacuum): from 9.4 min (88 atoms, 15 k-points, 12 steps) to 27 min (132 atoms, 8 k-points, 12 steps) on 32 vCPUs, summing to 83 min.", "r²SCAN+rVV10 relaxation in a fixed cell (44 atoms, 25 k-points, spin-polarised, cell with vacuum, 12 steps): 13 min on 16 vCPUs (Intel Xeon).", "r²SCAN+rVV10 single point, 2 runs (spin-polarised): 11 min (132 atoms, 15 k-points, cell with vacuum) and 28 min (88 atoms, 140 k-points) on 32 vCPUs.", "r²SCAN+rVV10 single point, 3 runs (spin-polarised): from 16 min (44 atoms, 225 k-points) to 27 min (88 atoms, 28 k-points, cell with vacuum) on 16 vCPUs (Intel Xeon), summing to 62 min.", "r²SCAN+rVV10 single point, 5 runs (spin-polarised): from 13 s (44 atoms, 49 k-points, cell with vacuum) to 30 s (132 atoms, 15 k-points, cell with vacuum) on one H100 GPU, summing to 1.8 min.", "Together these used 89 vCPU-hours and 1.8 min of an H100.", "These runs were for 6 cuts of its faces together."]}}